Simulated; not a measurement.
{"formula": "Li5AlO4", "space_group": "Pbca", "property": "doping limits", "method": {"name": "r²SCAN supercells of the charged native defects, at one k-point, corrected for their size, and set against HSE06's band edges", "program": "VASP 6.6.1, with our DFT code for the band edges and the permittivity, and pydefect 0.10.1 for the correction", "known_error": "Where two crystals' limits differed by 0.75 eV or more, the one with the lower value had reached the higher measured carrier density in 26 of 26 p-type pairs, mostly against three oxides, and 36 of 47 n-type ones, and in wide gaps the limits can be too hopeful by 0.7 eV or more."}, "notes": ["The limits are from vacancies of Li, Al and O; interstitial Li, Al and O; the antisites O on Li, O on Al, Li on O, Al on O, Al on Li and Li on Al. Of the sites of Li and O, only three each were calculated. Net charges are in brackets, with any spin. With its electrons paired, each is taken at its usual charges, or, if it has none, at growing charges of both signs, up to one that is too great for it, and beyond 4 only as far as its ions' full charges lead. Unpaired electrons are tried where one of those states has a level for them. A listed state needn't be the defect's stable one anywhere in the gap, and at a high charge may include carriers that the host traps beside it. The supercell has 80 atoms, and its images lie 8.9 Å apart. There, at one mean-value k-point, away from Γ, VASP relaxed 132 defect structures with PBEsol, and then, with r²SCAN, each defect's best at each charge that it held. A relaxation stops, often at its first step in the second functional, once it is predicted to gain under 4 meV more in the first or 8 meV in the second, and that gain is counted. One that runs out of steps may have up to 50 meV left. The size correction (after Kumagai and Oba) uses a static permittivity of 6.5 to 7.0 by axis.", "A limit is the Fermi level at which the first of these native defects costs nothing, and says nothing of whether a dopant dissolves or is shallow.", "The remaining notes are on the crystal's structure and ground state.", "The gap in r²SCAN is typically 20 to 30% too narrow, by our tests."], "caution": "Some of these results are doubtful; see the notes after them.", "values": {"host_band_gap_eV": 6.63, "p_type_limit_above_valence_band_eV": 1.53, "n_type_limit_below_conduction_band_eV": 0.59, "growth_for_these_limits": "the best for each doping", "are_only_lower_bounds": true}, "structure": {"cell": {"a": 8.909, "b": 9.066, "c": 9.032}, "sites": [["Li", "8c", 0.0992, 0.1445, 0.1269], ["Li", "8c", 0.1026, 0.6589, 0.8816], ["Li", "8c", 0.1315, 0.621, 0.1466], ["Li", "8c", 0.1384, 0.1018, 0.3856], ["Li", "8c", 0.1669, 0.6196, 0.6058], ["Al", "8c", 0.1162, 0.123, 0.8559], ["O", "8c", 0.0005, 0.2425, 0.9632], ["O", "8c", 0.0061, 0.5104, 0.7474], ["O", "8c", 0.2321, 0.243, 0.7519], ["O", "8c", 0.2387, 0.038, 0.9855]], "relaxed_in": "r²SCAN", "starting_structure": "a calculated one from the Materials Project"}, "ground_state": {"method": "r²SCAN", "program": "our DFT code", "energy_above_hull_meV_per_atom": 0, "magnetic_order": "none"}, "notes_on_the_results": {"notes": ["Aligned by the mean electrostatic potential, HSE06's valence-band top lies 0.83 eV below r²SCAN's, and its conduction-band bottom 0.18 eV above r²SCAN's, whose gap is 5.62 eV with the supercell's settings. The chemical potentials are bounded by the crystal's competing phases, calculated in our DFT code with r²SCAN at 0 K, and by O₂ at 1000 K and 1 bar, with free energies from CODATA and the NIST-JANAF tables. Any lower form of its own formula is ignored.", "p-type limit: 1.53 eV, counted from the valence-band top into the gap. With the Fermi level there, interstitial Li (+) costs nothing. This is in the growth that favours p-type doping most, with chemical potentials, counted from the elements at 0 K, of −2.47 eV for Li, −7.20 eV for Al and −1.10 eV for O, in equilibrium with O₂ gas at 1000 K and 1 bar and solid LiAlO₂ from the Materials Project.", "In that growth, with the Fermi level at the valence-band top, the formation energies, in the order in which the donors would pin it, are −1.53 eV for interstitial Li (+), −2.00 eV for Al on Li (2+), −1.23 eV for interstitial Al (3+), −0.48 eV for the O vacancy (2+), −0.60 eV for Li on O (3+), 0.62 eV for Al on O (5+), 1.16 eV for Li on O (2+, spin 1/2), 2.61 eV for Al on O (4+, spin 1/2), 3.20 eV for Al on O (3+), 3.32 eV for interstitial Al (2+, spin 1/2), 3.62 eV for O on Al (2+, spin 1/2), 2.05 eV for the O vacancy (+, spin 1/2), 2.82 eV for O on Li (+), 3.01 eV for Al on Li (+, spin 1/2), 7.39 eV for Al on O (2+, spin 1/2), 4.13 eV for Li on O (+), 4.46 eV for O on Al (+) and 12.06 eV for Al on O (+). For a lower form of Li on O (3+), a lower form of Al on O (3+), a lower form of Al on O (5+) and a lower form of Al on O (4+, spin 1/2) there is only a rough estimate from PBEsol, by which each would pin the Fermi level later. Interstitial Li (+) has 4 O at 1.91 to 2.00 Å and 5 Li at 2.17 to 2.31 Å.", "n-type limit: 0.59 eV, counted from the conduction-band bottom into the gap. With the Fermi level there, the Li vacancy (−) costs nothing. This is in the growth that favours n-type doping most, with chemical potentials, counted from the elements at 0 K, of −0.07 eV for Li, −0.38 eV for Al and −5.81 eV for O, in equilibrium with solid Li₂O from the Materials Project and solid Li₃Al₂ from the Materials Project.", "In that growth, with the Fermi level at the conduction-band bottom, the formation energies, in the order in which the acceptors would pin it, are −0.59 eV for the Li vacancy (−), −1.03 eV for Li on Al (2−), 1.05 eV for the Al vacancy (3−), 1.47 eV for O on Li (3−), 1.28 eV for interstitial O (2−), 3.91 eV for O on Al (5−), 5.20 eV for O on Al (4−, spin 1/2), 4.96 eV for Al on O (3−), 5.54 eV for Li on O (3−), 3.85 eV for the Al vacancy (2−, spin 1/2), 3.87 eV for O on Li (2−, spin 1/2), 4.13 eV for Li on O (2−, spin 1/2), 6.75 eV for O on Al (3−), 4.62 eV for Al on O (2−, spin 1/2), 2.80 eV for Li on Al (−, spin 1/2), 3.45 eV for Li on O (−), 4.33 eV for interstitial O (−, spin 1/2), 9.43 eV for O on Al (2−, spin 1/2), 5.20 eV for Al on O (−), 6.64 eV for O on Li (−) and 13.24 eV for O on Al (−). Where a defect costs more at a greater charge, by these energies it never takes that charge with the Fermi level in the gap. For a lower form of O on Al (5−) there is only a rough estimate from PBEsol, by which it would pin the Fermi level later. Around the Li vacancy (−), its 4 nearest O (at first 1.90 to 2.03 Å away) move about 0.1 Å outwards.", "HSE06 often falls short in a gap this wide. DD-RSH-CAM, a hybrid whose exact exchange follows the crystal's screening in r²SCAN, puts the band edges 9.1 eV apart, by our DFT code and without spin–orbit coupling. In oxides that is often 0.5 eV or more too wide. With its edges in place of HSE06's, the same defects would give a p-type limit of 3.36 eV and an n-type limit of 1.24 eV. That can't be trusted across so large a difference, but the limits from HSE06 are probably too hopeful.", "O on Li (3+), O on Li (2+) and O on Al (3+) are left out, since each doesn't hold that charge here, and takes electrons from the valence band or from distant atoms. Whether a defect holds a charge was tested only in PBEsol or r²SCAN, so a state that is left out might be held with the Fermi level between r²SCAN's band edge and HSE06's."]}, "run_times": {"this_property": ["Our DFT code, r²SCAN single point (80 atoms, 3×3×3 k-mesh): 9 s on 16 vCPUs (AMD EPYC).", "Our DFT code, HSE06 single point (80 atoms, 8 k-points): 1.8 min on 32 vCPUs (AMD EPYC).", "Our DFT code, r²SCAN single point with band energies (80 atoms, 36 k-points, bands at 4 k-points): 13 s on 16 vCPUs (AMD EPYC).", "Our DFT code, r²SCAN DFPT Γ-point phonons, permittivity and Born charges with their ground state (80 atoms, 3×3×3 k-mesh, further k-points of its own for the field's response): 3.8 min on 16 vCPUs (AMD EPYC).", "pydefect, finite-size charge corrections, 171 runs: 2 to 3 s each on 4 vCPUs, summing to 6.2 min.", "Our DFT code, r²SCAN DFPT permittivity and Born charges with their ground state (80 atoms, 3×3×3 k-mesh, further k-points of its own for the field's response): 38 s on 16 vCPUs (AMD EPYC).", "Our DFT code, RPA@r²SCAN dielectric matrix at one q-point with its ground state (80 atoms, 1 k-point, 3,043 empty bands, 100 eV screening cutoff): 1.9 min on 16 vCPUs (AMD EPYC).", "Our DFT code, DD-RSH-CAM single point (80 atoms, 8 k-points): 1.7 min on 32 vCPUs (AMD EPYC).", "Its runs, timed or not, include those on the perfect crystal, and any on an element, but not those behind its hull of competing phases."]}}